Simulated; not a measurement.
{"formula": "Ba6AuIn", "space_group": "R-3", "property": "a calculation that gave no result", "of": {"calculation": "a Mössbauer calculation", "settings": {"element": "Au"}}, "method": {"name": "a Mössbauer calculation, for the crystal as relaxed in r²SCAN", "program": "dft"}, "caution": "The crystal's structure or ground state is in some doubt; see the notes after the results.", "structure": {"cell": {"a": 8.326, "c": 23.15}, "sites": [["Ba", "18f", 0.0058, 0.3526, 0.584], ["Au", "3a", 0, 0, 0], ["In", "3b", 0, 0, 0.5]], "relaxed_in": "r²SCAN", "starting_structure": "a calculated one from the Alexandria database"}, "ground_state": {"method": "r²SCAN", "program": "dft", "energy_above_hull_meV_per_atom": 89, "magnetic_order": "antiferromagnetic"}, "notes_on_the_results": {"notes": ["The electrons settled in another state when they were calculated again.", "The remaining notes are on the crystal's structure and ground state.", "Only some starts reach its moments, and DFT often gives such a metal moments that the real one lacks, so this one's may not be real."]}, "run_times": {"this_calculation": ["r²SCAN single point with electric field gradients (16 atoms, 108 k-points, spin-polarised, 800 eV cutoff): 8.0 min on 16 vCPUs (Intel Xeon)."]}}